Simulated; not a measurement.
{"formula": "Al2Se3", "space_group": "P3m1", "property": "effective masses", "method": {"name": "r²SCAN+rVV10 without spin–orbit coupling or phonons, as the bare bands' conductivity masses, averaged over each edge's carriers at 300 K", "program": "The DFT code and BoltzTraP2 26.3.1", "known_error": "In our tests against HSE06 with spin–orbit coupling, r²SCAN's mean masses were 8% off for the electrons of 12 semiconductors and 13% off for the holes of nine, which were mostly too light."}, "notes": ["A carrier's mass is the harmonic mean over directions.", "The distance to the next band is the least at one k-point, among the states within 0.1 eV of the edge.", "Coordinates of k are in the reciprocal axes of the conventional cell.", "The remaining notes are on the crystal's structure and ground state.", "The gap in r²SCAN+rVV10 is typically 20 to 30% too narrow, by our tests."], "caution": "Some of these results are doubtful; see the notes after them.", "values": {"electron_mass_mₑ": 0.37, "electron_masses_by_direction_mₑ": {"in the ab plane": 0.32, "along c": 0.52}, "electron_density_of_states_mass_mₑ": 0.83, "effective_density_of_conduction_states_at_300_K_per_cm3": 1.9e+19, "conduction_bottom_at": "M", "distance_to_the_next_conduction_band_eV": 1.09, "hole_mass_mₑ": 0.89, "hole_masses_by_direction_mₑ": {"in the ab plane": 0.6, "along c": 30}, "hole_density_of_states_mass_mₑ": 5.3, "effective_density_of_valence_states_at_300_K_per_cm3": 3e+20, "valence_top_at": "near k = (0.12, 0, 0.36)", "distance_to_the_next_valence_band_eV": 0.0}, "structure": {"cell": {"a": 3.751, "c": 9.421}, "sites": [["Al", "1a", 0, 0, 0], ["Al", "1b", "1/3", "2/3", 0.4106], ["Se", "1a", 0, 0, 0.2471], ["Se", "1b", "1/3", "2/3", 0.8849], ["Se", "1c", "2/3", "1/3", 0.5415]], "relaxed_in": "r²SCAN+rVV10", "starting_structure": "a calculated one from the Alexandria database"}, "ground_state": {"method": "r²SCAN+rVV10", "program": "dft", "energy_above_hull_meV_per_atom": 22, "magnetic_order": "none"}, "notes_on_the_results": {"notes": ["The valence band comes within 0.02 eV of its top at a point near k = (0.12, 0, 0.38) too.", "With spin–orbit coupling the valence top is at Γ, so the holes' masses may differ from these.", "The interpolation failed our checks on a uniform k-mesh of 484 points, so these masses are from one of 1,280, with any finer points near the band edges.", "The remaining notes are on the crystal's structure and ground state.", "The crystal's relaxation began in space group Cm with 5 atoms in the primitive cell, and ended within 0.03 Å of the higher symmetry of space group P3m1.", "The crystal lies 22 meV per atom above another structure of this formula, one built by analogy with a form of GaCrSe₃, in space group Pnma.", "Another structure of this formula, a measured one (COD 2310488) in space group Cc, lies 16 meV per atom below the crystal."]}, "run_times": {"this_property": ["r²SCAN+rVV10 single point with band energies, 3 runs (5 atoms, 72 k-points): from 4 s (bands at 1 k-point) to 11 s (bands at 138 k-points) on 4 vCPUs, summing to 21 s.", "r²SCAN+rVV10 single point with band energies, 9 runs (5 atoms, 72 k-points): from 5 s (bands at 261 k-points) to 14 s (bands at 276 k-points) on 16 vCPUs, summing to 81 s.", "BoltzTraP2, band interpolation and Boltzmann transport (5 atoms, 5 bands, 635 irreducible k-points): 11 s on 4 vCPUs (Intel Xeon).", "BoltzTraP2, band interpolation and Boltzmann transport (5 atoms, 5 bands, 1,847 irreducible k-points): 37 s on 32 vCPUs (AMD EPYC).", "Together these used 43 vCPU-minutes."]}}